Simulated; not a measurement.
{"formula": "Ta2CN", "space_group": "P4/mmm", "property": "core-level shift in X-ray photoemission", "of": {"line": "N 1s", "reference": "TiN, in space group 225"}, "method": {"name": "r²SCAN without spin–orbit coupling, with a core electron lifted to the Fermi level on one atom in a supercell of 32 atoms, and the valence electrons relaxed (ΔSCF). Our own script subtracts the reference crystal's result", "program": "VASP 6.6.1", "known_error": "In our tests on 43 lines of metals it missed the measured shifts by 0.3 eV on average, and Pd's and Pt's in intermetallics were about 0.6 too high."}, "notes": ["A positive shift is a higher binding energy than the reference's. The initial-state part is from the level's depth in the ground state, and the screening part is positive where the hole is screened less well than in the reference. Satellites, vibrations and surfaces are left out.", "The level's depth is from the crystal's own cell, and the screening part from two runs of the supercell with the same settings, with the hole and without. There the hole's atom is a species of its own, and the others may have softer PAW files.", "The reference was calculated at its measured structure."], "structure": {"cell": {"a": 3.129, "c": 4.434}, "sites": [["Ta", "1a", 0, 0, 0], ["Ta", "1d", 0.5, 0.5, 0.5], ["C", "1b", 0, 0, 0.5], ["N", "1c", 0.5, 0.5, 0]], "relaxed_in": "r²SCAN", "starting_structure": "an ordered model of a disordered alloy, made by putting other elements into a structure from the Materials Project or the Crystallography Open Database and relaxing it with the learned potential PET-OMat"}, "values": {"binding_energy_from_the_fermi_level_eV": 398.3, "binding_energy_shift_eV": 1.13, "initial_state_part_eV": 1.11, "screening_part_eV": 0.03, "counted_from": "the Fermi level", "reference_counted_from": "the Fermi level"}, "ground_state": {"method": "r²SCAN", "program": "our DFT code", "energy_above_hull_meV_per_atom": 178, "magnetic_order": "none"}, "notes_on_the_results": {"notes": ["The remaining notes are on the crystal's structure and ground state.", "Another structure of this formula, one from the Materials Project in space group I4_1/amd, lies 20 meV per atom below the crystal."]}, "run_times": {"this_property": ["VASP, r²SCAN ground state with its core levels, 2 runs: 32 s (4 atoms, 4,840 k-points) and 46 s (2 atoms, 22×22×22 k-mesh) on 16 vCPUs.", "VASP, r²SCAN ΔSCF core-level binding energy from a ground state and a core-hole run, 2 runs (4×4×4 k-mesh): 2.3 min (32 atoms) and 6.1 min (54 atoms) on 16 vCPUs.", "Together these used 2.6 vCPU-hours.", "Its runs, timed or not, include those on its reference."]}}